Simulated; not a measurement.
{"formula": "V8Au", "space_group": "I4/mmm", "property": "core-level shift in X-ray photoemission", "of": {"line": "V 2p", "reference": "vanadium, in space group 229"}, "method": {"name": "r²SCAN without spin–orbit coupling, with a core electron lifted to the Fermi level on one atom in a supercell of 27 atoms, and the valence electrons relaxed (ΔSCF). Our own script subtracts the reference crystal's result", "program": "VASP 6.6.1", "known_error": "In our tests on 43 lines of metals it missed the measured shifts by 0.3 eV on average, and Pd's and Pt's in intermetallics were about 0.6 too high."}, "notes": ["The sites of V are numbered as the structure lists them, and a value without a site is the mean over its atoms.", "A positive shift is a higher binding energy than the reference's. The initial-state part is from the level's depth in the ground state, and the screening part is positive where the hole is screened less well than in the reference. Satellites, vibrations and surfaces are left out.", "The level's depth is from the crystal's own cell, and the screening part from two runs of the supercell with the same settings, with the hole and without. There the hole's atom is a species of its own, and the others may have softer PAW files.", "The reference was calculated at its measured structure."], "values": {"binding_energy_from_the_fermi_level_eV": 512.27, "binding_energy_shift_eV": 0.17, "initial_state_part_eV": 0.12, "screening_part_eV": 0.06, "binding_energy_from_the_fermi_level_by_site_eV": {"V1": 512.34, "V2": 512.21}, "binding_energy_shift_by_site_eV": {"V1": 0.24, "V2": 0.11}, "initial_state_part_by_site_eV": {"V1": 0.2, "V2": 0.03}, "screening_part_by_site_eV": {"V1": 0.03, "V2": 0.08}, "counted_from": "the Fermi level", "reference_counted_from": "the Fermi level"}, "structure": {"cell": {"a": 8.925, "c": 3.085}, "sites": [["V", "8h", 0.3255, 0.3255, 0], ["V", "8i", 0.3355, 0, 0], ["Au", "2a", 0, 0, 0]], "relaxed_in": "r²SCAN", "starting_structure": "a guess, made by putting other elements into another crystal's structure, and relaxing or resizing it with learned potentials"}, "ground_state": {"method": "r²SCAN", "program": "our DFT code", "energy_above_hull_meV_per_atom": 0, "magnetic_order": "none"}, "run_times": {"this_property": ["VASP, r²SCAN ground state with its core levels, 2 runs: 14 s (1 atom, 25×25×25 k-mesh) and 2.2 min (9 atoms, 768 k-points) on 16 vCPUs.", "VASP, r²SCAN ΔSCF core-level binding energy from a ground state and a core-hole run, 3 runs (27 atoms, 4×4×4 k-mesh): 2.9 to 11 min each on 16 vCPUs (AMD EPYC), summing to 21 min.", "Together these used 6.2 vCPU-hours.", "Its runs, timed or not, include those on its reference."]}}